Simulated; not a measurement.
{"series": "Guests put into the same voids of amorphous Cu₅₀Zr₅₀, in which only the guest changes", "guest": "Sb", "host": "amorphous Cu₅₀Zr₅₀", "what": "One extra Sb atom, put in turn into each cell's roomiest void and the roomiest that lies 4.5 Å or more from that, and the lowest way that was found out of the place in which it comes to rest. That can be the site of a host atom, which it has pushed away. These are single hops, often uphill or with neighbours moving too, and not a path across the film.", "method": "Plane-wave PAW DFT in our DFT code, in neutral cells at the host's own lattice, with a Gaussian smearing of 0.1 eV and no vibrational terms. r²SCAN relaxed the atoms to about 0.025 eV/Å, and ran climbing-image elastic bands to 0.06, at the one k-point (¼, ¼, ¼) and without the program's default test that a top has only one unstable direction. Its energies are single points with a search for lower electronic states, on a shifted 2×2×2 mesh, with a smooth cutoff centred on 510 eV, and are extrapolated to no smearing. PBEsol and RPBE have the same structures, scaled to the host's volume in that functional, with no relaxation or search of their own, so a very low barrier can come out negative. They start from r²SCAN's state, or for a foreign guest from V to Ni afresh, with a moment on it.", "search": "The learned potential PET-MAD-S 1.6 let the guest fall, up to six times, to any lower state that it found within 2 Å or behind a barrier under 0.3 eV. It then pulled it in up to 16 directions until it rested in a well 2 Å or more away, and relaxed up to six of those paths. r²SCAN ran up to four of the lowest. From r²SCAN's start, another learned potential then made bands to up to 32 points around the guest, and r²SCAN ran up to three of the lowest. Where r²SCAN met a lower start, both searches proposed again from there, for up to six rounds in all. r²SCAN's lowest band from the last start that moves the guest 1.8 Å or more is given, with any that ends in a well preferred.", "definitions": "The solution energy is the cell's with the guest, less the host's and that of an atom of the guest's element. Where the host relaxed to a lower state once the guest was taken out, that state is the reference (host_settled_by_eV). The barrier is the path's top over its start, and the top over the element is the sum of those two. Any settling of the glass along the path counts in its top and end. An element's reference is its crystal, relaxed in each functional: rhombohedral Sb. A rate is (kT/h) exp(−barrier/kT), with that prefactor assumed, for a guest that is already at the start. It ignores the hop back, and so is no rate of diffusion. Neighbours lie within 0.45 Å of the sum of the two covalent radii. Charges and volumes are Bader's, and are null where the program warned of unstable basins at or beside the guest, and for Be, whose charges proved erratic. Moments are Hirshfeld's, and in a host that is otherwise no magnet a small one on the cell alone may be an artefact. atoms_near lists those within 3.6 Å of the guest, by their x, y and z from it in Å. band is at the one k-point, and gives each image's distance of the guest from its start in Å, and its energy in eV. Of the other bands, an unfinished one was usually stopped as too high, so its top is no saddle, and one to no well ends under 0.05 eV below its top. band's_warnings are the program's own codes. estimated_change_at_a_relaxed_volume_eV comes from the pressures and the bulk modulus, and isn't included in any value.", "lab_check": "This missed its check. In 16 scored cases in glasses of metals alone, the main method's mean barrier was on average 48% from the measured activation energy of diffusion (Hahn et al., 1987; Dörner and Mehrer, 1991; Sharma et al., 1994; Faupel et al., 2003; Rigoni et al., 2024), and too low in all, where our mark was 20%. So these single hops' barriers and rates shouldn't be taken for those of long-range diffusion. Changes between guests in one glass were off by a mean of 0.18 eV, or 65% of their measured size, and 8 of the 8 over 0.3 eV had the right sign. Ag's mean barrier in CuZr was 32% over a doubtful measurement that we had set aside beforehand. No solution energy was checked.", "known_errors": "Sites differ, so in nitrides and carbides a case's mean solution energy has a standard error of about 0.24 eV (34% of its typical size), and its mean barrier one of 0.23 eV (18%). In other hosts those are 0.16 eV (26%) and 0.18 eV (16%). A missed path leaves a barrier too high, and a missed site leaves a solution energy too high and usually its barrier too low. A settling of the glass that no run exposed counts as binding, and leaves a solution energy too low. The later rounds of the search lowered the first round's top by over 0.1 eV in 161 of 791 voids. In 5% of hops the motion across the top is chiefly the host's, so the barrier of the guest's own step may differ. In 15 cases, a search twice as hard from another seed moved 90 solution energies by a mean of 0.24 eV (31% of their mean size): 22 down and 14 up by over 0.1 eV, and at worst by 2.0. It moved 88 barriers by a mean of 0.29 eV (22% of their mean size): 22 down and 24 up by over 0.1 eV, and at worst by 2.5. It moved those 15 cases' mean barriers by a mean of 0.16 eV (12% of their mean size). Going from the one k-point to the mesh moved 1309 barriers of voids and vacancies by a mean of 0.05 eV (5% of their mean size), and a 3×3×3 mesh then moved 16 voids' barriers by a mean of 0.02 eV (1% of their mean size). VASP's r²SCAN, on the same structures, differed from 23 barriers by a mean of 0.005 eV (0.5% of their mean size). The test of a top's order left 13 voids' barriers unchanged, 12 of them in metallic glasses. Three more, in trial cells of nitrides, gave no comparison, as the repeat found a lower start. No larger cell was tried.", "the_host": {"cells": "3 periodic cells with no surface, chosen from four or five for a low energy and no strong Bragg peak, though so small a cell can be partly ordered or demixed. Learned potentials quenched them from the melt (NEP89, under 1 GPa, at about 1 and 6 K/ps). The learned PET-MAD-S 1.6 annealed each briefly and kept whichever of 530 or more local disturbances, swaps of unlike atoms among them, lowered it, and r²SCAN relaxed it to about zero stress. Such a glass can still settle further, and a deposited film can be more porous, less pure or crystalline.", "atoms_in_a_cell": {"Cu": 50, "Zr": 50}, "in_r²SCAN_without_spin": {"density_g_cm3": 7.39, "one_cell's_rough_bulk_modulus_GPa": 120, "states_at_the_Fermi_level_per_eV_and_atom": 0.82}}, "over_the_voids": {"solution_energy_eV": {"count": 6, "mean": {"r²SCAN": -0.77, "PBEsol": -0.69, "RPBE": -0.57}, "r²SCAN's_range": [-0.3], "r²SCAN's_standard_error": 0.12, "methods'_agreement_beyond_0.05_eV": {"on_each_member's_sign": {"agree": 6, "disagree": 0}, "on_each_pair's_order": {"agree": 13, "disagree": 0, "too_close_to_tell": 2}}}, "barrier_eV": {"count": 6, "mean": {"r²SCAN": 0.98, "PBEsol": 1.0}, "r²SCAN's_range": [0.49, 1.69], "r²SCAN's_standard_error": 0.16, "methods'_agreement_beyond_0.05_eV": {"on_each_member's_sign": {"agree": 6, "disagree": 0}, "on_each_pair's_order": {"agree": 12, "disagree": 0, "too_close_to_tell": 3}}}, "top_over_the_element_eV": {"count": 6, "mean": {"r²SCAN": 0.21, "PBEsol": 0.3, "RPBE": 0.35}, "r²SCAN's_range": [-0.17, 0.77], "r²SCAN's_standard_error": 0.17, "methods'_agreement_beyond_0.05_eV": {"on_each_member's_sign": {"agree": 3, "disagree": 1, "too_close_to_tell": 2}, "on_each_pair's_order": {"agree": 13, "disagree": 1, "too_close_to_tell": 1}}}}, "voids": [{"cell": 1, "solution_energy_eV": {"r²SCAN": -0.88, "PBEsol": -0.79, "RPBE": -0.67}, "barrier_eV": {"r²SCAN": 0.99, "PBEsol": 1.01, "RPBE": 0.98}, "top_over_the_element_eV": {"r²SCAN": 0.11, "PBEsol": 0.22, "RPBE": 0.31}, "end_over_start_eV": {"r²SCAN": 0.29, "PBEsol": 0.23, "RPBE": 0.27}, "log10_of_the_hop's_rate_per_s": {"100 °C": {"r²SCAN": -0.4, "PBEsol": -0.7, "RPBE": -0.3, "spread": 0.4}, "400 °C": {"r²SCAN": 5.8, "PBEsol": 5.6, "RPBE": 5.8, "spread": 0.2}}, "in_r²SCAN": {"start's_distance_from_the_void_Å": 0.5, "at_the_start": {"neighbours": {"Zr": {"count": 9, "shortest_Å": 2.81, "mean_Å": 2.97}}, "charge_e": -1.79, "volume_Å³": 29.6, "moment_μB": 0.0, "atoms_near": "Zr 0.26 0.00 2.80; Zr -1.52 1.66 -1.76; Zr 2.60 -1.03 0.60; Zr -2.64 -1.19 -0.20; Zr 0.31 -2.23 -1.84; Zr 1.81 2.13 0.97; Zr 1.85 0.55 -2.33; Zr -2.27 1.65 1.51; Zr -0.37 -2.86 1.50; Cu -1.29 -0.60 -3.17"}, "host_atoms_displaced_over_1_Å_at_the_start": {"Cu": 1, "Zr": 1}, "rise_in_the_cell's_pressure_on_insertion_GPa": 1.85, "estimated_change_at_a_relaxed_volume_eV": {"solution_energy": -0.16, "barrier": -0.02}, "at_the_top": {"neighbours": {"Cu": {"count": 1, "shortest_Å": 2.74, "mean_Å": 2.74}, "Zr": {"count": 8, "shortest_Å": 2.85, "mean_Å": 3.09}}, "charge_e": -1.4, "volume_Å³": 29.6, "moment_μB": 0.0, "cell's_moment_μB": 0.9, "atoms_near": "Cu 0.34 -1.15 2.46; Zr -1.48 1.02 2.21; Zr -1.13 -1.52 -2.15; Zr 0.51 2.84 0.61; Zr 1.15 -2.73 0.11; Zr 0.52 1.32 -2.64; Zr -2.33 1.98 -1.15; Zr -1.81 -2.36 1.35; Cu 2.90 1.87 0.33; Zr 2.19 -1.63 -2.33"}, "moving_most_across_the_top": "the guest", "at_the_end": {"neighbours": {"Cu": {"count": 2, "shortest_Å": 2.65, "mean_Å": 2.71}, "Zr": {"count": 8, "shortest_Å": 2.88, "mean_Å": 3.01}}, "charge_e": -1.36, "volume_Å³": 27.5, "moment_μB": 0.0}, "jump_Å": 2.74, "neighbours_left_behind": 4, "other_atoms_that_moved_over_1_Å": ["Zr 2.2", "Cu 1.6", "Zr 1.1"], "band": [[0.0, 0.0], [0.2, -0.04], [0.5, 0.21], [0.7, 0.81], [1.0, 0.66], [1.1, 0.7], [1.2, 0.83], [1.6, 0.94], [2.3, 0.64], [2.6, 0.35], [2.7, 0.23]], "band's_warnings": ["neb_end_point"], "other_bands'_tops_eV": ["0.98", "1.01", "1.09 (unfinished)", "1.25 (unfinished)", "1.31 (unfinished)"], "moved_with_spin": false, "rise_in_the_cell's_pressure_from_start_to_top_GPa": 0.13}}, {"cell": 1, "solution_energy_eV": {"r²SCAN": -0.78, "PBEsol": -0.66, "RPBE": -0.55}, "barrier_eV": {"r²SCAN": 0.75, "PBEsol": 0.7, "RPBE": 0.6}, "top_over_the_element_eV": {"r²SCAN": -0.02, "PBEsol": 0.04, "RPBE": 0.05}, "end_over_start_eV": {"r²SCAN": -0.63, "PBEsol": -0.67, "RPBE": -0.54}, "log10_of_the_hop's_rate_per_s": {"100 °C": {"r²SCAN": 2.7, "PBEsol": 3.4, "RPBE": 4.8, "spread": 2.1}, "400 °C": {"r²SCAN": 7.5, "PBEsol": 7.9, "RPBE": 8.6, "spread": 1.1}}, "in_r²SCAN": {"start's_distance_from_the_void_Å": 3.5, "at_the_start": {"neighbours": {"Cu": {"count": 5, "shortest_Å": 2.53, "mean_Å": 2.61}, "Zr": {"count": 5, "shortest_Å": 2.8, "mean_Å": 3.01}}, "charge_e": -0.73, "volume_Å³": 22.9, "moment_μB": 0.0, "cell's_moment_μB": 2.8, "atoms_near": "Cu 1.09 -1.38 -1.82; Cu -0.46 -1.88 1.71; Cu 2.52 0.57 -0.30; Cu -0.33 2.25 1.33; Cu 0.57 2.40 -1.11; Zr -1.61 0.45 -2.24; Zr 1.40 0.44 2.50; Zr -2.53 0.39 1.53; Zr 1.95 -2.28 0.63; Zr -1.13 -2.96 -0.91; Cu -3.08 -1.09 -0.50"}, "host_atoms_displaced_over_1_Å_at_the_start": {"Cu": 3, "Zr": 1}, "rise_in_the_cell's_pressure_on_insertion_GPa": 1.77, "estimated_change_at_a_relaxed_volume_eV": {"solution_energy": -0.14, "barrier": -0.02}, "at_the_top": {"neighbours": {"Cu": {"count": 3, "shortest_Å": 2.48, "mean_Å": 2.63}, "Zr": {"count": 6, "shortest_Å": 2.76, "mean_Å": 3.01}}, "charge_e": -0.91, "volume_Å³": 25.1, "moment_μB": 0.0}, "moving_most_across_the_top": "the guest", "at_the_end": {"neighbours": {"Cu": {"count": 5, "shortest_Å": 2.55, "mean_Å": 2.75}, "Zr": {"count": 7, "shortest_Å": 2.9, "mean_Å": 3.1}}, "charge_e": -0.94, "volume_Å³": 24.8, "moment_μB": 0.0, "cell's_moment_μB": 1.6}, "jump_Å": 2.65, "neighbours_left_behind": 5, "other_atoms_that_moved_over_1_Å": ["Cu 2.5"], "band": [[0.0, 0.0], [0.5, 0.32], [1.0, 0.57], [1.7, 0.63], [2.4, 0.79], [2.9], [3.3, 0.74], [3.6, 0.52], [3.3, 0.43], [2.8, -0.16], [2.6, -0.58]], "other_bands'_tops_eV": ["1.28", "1.11 (to no well)", "1.05 (unfinished)", "1.68 (unfinished)", "2.07 (unfinished)"], "proposed_paths_that_gave_no_band": 1, "moved_with_spin": false, "rise_in_the_cell's_pressure_from_start_to_top_GPa": 0.1}}, {"cell": 2, "solution_energy_eV": {"r²SCAN": -0.61, "PBEsol": -0.54, "RPBE": -0.41}, "barrier_eV": {"r²SCAN": 0.49, "PBEsol": 0.54, "RPBE": 0.5}, "top_over_the_element_eV": {"r²SCAN": -0.12, "PBEsol": 0.0, "RPBE": 0.08}, "end_over_start_eV": {"r²SCAN": 0.05, "PBEsol": -0.04, "RPBE": -0.01}, "log10_of_the_hop's_rate_per_s": {"100 °C": {"r²SCAN": 6.3, "PBEsol": 5.6, "RPBE": 6.2, "spread": 0.7}, "400 °C": {"r²SCAN": 9.5, "PBEsol": 9.1, "RPBE": 9.4, "spread": 0.4}}, "in_r²SCAN": {"start's_distance_from_the_void_Å": 1.0, "at_the_start": {"neighbours": {"Cu": {"count": 3, "shortest_Å": 2.59, "mean_Å": 2.78}, "Zr": {"count": 8, "shortest_Å": 2.83, "mean_Å": 3.07}}, "charge_e": -1.21, "volume_Å³": 27.1, "moment_μB": 0.0, "cell's_moment_μB": 2.3, "atoms_near": "Cu -0.75 -1.18 2.18; Cu -0.99 -0.77 -2.41; Zr 2.01 -1.31 -1.51; Zr -1.28 1.36 2.18; Zr 1.73 2.30 0.70; Zr 0.46 1.64 -2.47; Zr -2.65 -1.41 -0.17; Cu -0.53 -2.84 -0.94; Zr 0.98 -2.92 1.13; Zr -2.47 1.92 -1.03; Zr 1.81 -0.33 2.77; Cu -0.51 3.54 -0.03"}, "host_atoms_displaced_over_1_Å_at_the_start": {"Zr": 1}, "rise_in_the_cell's_pressure_on_insertion_GPa": 1.7, "estimated_change_at_a_relaxed_volume_eV": {"solution_energy": -0.13, "barrier": -0.02}, "at_the_top": {"neighbours": {"Cu": {"count": 3, "shortest_Å": 2.58, "mean_Å": 2.8}, "Zr": {"count": 7, "shortest_Å": 2.77, "mean_Å": 2.96}}, "charge_e": -1.27, "volume_Å³": 26.8, "moment_μB": 0.0, "cell's_moment_μB": 2.2, "atoms_near": "Cu -0.29 -1.84 -1.79; Cu -0.07 2.52 1.08; Zr -2.38 1.41 -0.06; Zr 2.11 -1.85 0.06; Zr 1.91 1.69 -1.37; Zr -0.61 0.41 2.89; Zr -2.28 -1.93 0.50; Zr 2.31 1.21 1.62; Cu -0.03 -2.08 2.27; Zr -1.53 0.49 -2.76; Cu -0.21 -3.50 0.00"}, "moving_most_across_the_top": "Zr, 2.9 Å from the guest", "at_the_end": {"neighbours": {"Cu": {"count": 1, "shortest_Å": 2.55, "mean_Å": 2.55}, "Zr": {"count": 8, "shortest_Å": 2.88, "mean_Å": 2.99}}, "volume_Å³": 27.8, "moment_μB": 0.0, "cell's_moment_μB": 0.1}, "jump_Å": 2.95, "neighbours_left_behind": 6, "other_atoms_that_moved_over_1_Å": ["Zr 2.4", "Cu 1.9", "Cu 1.6", "Zr 1.6", "Cu 1.1"], "band": [[0.0, 0.0], [0.6, 0.04], [0.9, 0.26], [1.1, 0.46], [1.4, 0.59], [1.9, 0.54], [2.3, 0.58], [2.9, 0.01], [3.0, 0.05], [3.0, 0.03], [3.0, 0.11]], "band's_warnings": ["neb_end_point"], "other_bands'_tops_eV": ["1.21 (unfinished)", "1.45 (unfinished)", "2.12 (unfinished)"], "moved_with_spin": false, "rise_in_the_cell's_pressure_from_start_to_top_GPa": 0.12}}, {"cell": 2, "took_the_site_of_a_host_atom": "Cu", "solution_energy_eV": {"r²SCAN": -0.93, "RPBE": -0.79}, "barrier_eV": {"r²SCAN": 1.69, "PBEsol": 1.64, "RPBE": 1.61}, "top_over_the_element_eV": {"r²SCAN": 0.77, "PBEsol": 0.72, "RPBE": 0.82}, "end_over_start_eV": {"r²SCAN": 1.13, "PBEsol": 1.08, "RPBE": 1.12}, "log10_of_the_hop's_rate_per_s": {"100 °C": {"r²SCAN": -10.0, "PBEsol": -9.3, "RPBE": -8.8, "spread": 1.2}, "400 °C": {"r²SCAN": 0.5, "PBEsol": 0.8, "RPBE": 1.1, "spread": 0.6}}, "in_r²SCAN": {"start's_distance_from_the_void_Å": 2.5, "at_the_start": {"neighbours": {"Cu": {"count": 1, "shortest_Å": 2.53, "mean_Å": 2.53}, "Zr": {"count": 8, "shortest_Å": 2.82, "mean_Å": 2.98}}, "charge_e": -1.45, "volume_Å³": 27.5, "moment_μB": 0.0, "cell's_moment_μB": 1.0, "atoms_near": "Cu 1.50 -1.01 1.77; Zr -2.79 0.34 -0.21; Zr -0.36 -1.07 -2.65; Zr 2.42 1.50 0.71; Zr 2.33 -1.59 -0.81; Zr -1.35 -1.48 2.21; Zr 0.26 2.37 -1.80; Zr -1.21 1.60 2.33; Zr -0.47 -3.21 -0.12; Cu 2.11 0.66 -2.54; Cu -0.22 3.41 0.46; Cu 1.29 1.06 3.18"}, "host_atoms_displaced_over_1_Å_at_the_start": {"Cu": 2, "Zr": 1}, "rise_in_the_cell's_pressure_on_insertion_GPa": 1.54, "estimated_change_at_a_relaxed_volume_eV": {"solution_energy": -0.11, "barrier": -0.03}, "at_the_top": {"neighbours": {"Cu": {"count": 4, "shortest_Å": 2.5, "mean_Å": 2.62}, "Zr": {"count": 6, "shortest_Å": 2.72, "mean_Å": 3.11}}, "charge_e": -0.8, "volume_Å³": 24.4, "moment_μB": 0.0, "cell's_moment_μB": 2.2, "atoms_near": "Cu 1.27 0.83 1.98; Cu -1.57 -1.40 1.37; Cu 0.62 1.47 -2.20; Zr 1.82 -1.19 -1.64; Cu -1.60 2.00 -0.98; Zr -1.61 1.57 1.76; Zr -1.90 -0.51 -2.27; Zr 0.83 -2.75 1.52; Zr 1.35 3.04 0.24; Cu -3.40 0.05 0.27; Cu 3.14 1.18 -0.62; Zr -0.43 -3.24 -1.34"}, "moving_most_across_the_top": "Cu, 2.5 Å from the guest", "at_the_end": {"neighbours": {"Cu": {"count": 5, "shortest_Å": 2.49, "mean_Å": 2.8}, "Zr": {"count": 6, "shortest_Å": 2.79, "mean_Å": 2.95}}, "charge_e": -1.05, "volume_Å³": 24.7, "moment_μB": 0.0, "cell's_moment_μB": 1.8}, "jump_Å": 2.94, "neighbours_left_behind": 6, "other_atoms_that_moved_over_1_Å": ["Cu 3.6", "Cu 1.6", "Cu 1.2", "Zr 1.0"], "band": [[0.0, 0.0], [0.1, 0.03], [0.2, 0.23], [0.3, 0.43], [0.6, 0.4], [0.8, 0.29], [1.3, 0.47], [1.7], [2.2], [2.9, 1.1], [2.9, 0.95]], "other_bands'_tops_eV": ["1.46", "2.54", "1.78 (unfinished)", "2.32 (unfinished)", "2.64 (unfinished)"], "moved_with_spin": false, "rise_in_the_cell's_pressure_from_start_to_top_GPa": 0.18}}, {"cell": 3, "took_the_site_of_a_host_atom": "Cu", "doubts": ["Some of these results are doubtful; see the notes after them."], "solution_energy_eV": {"r²SCAN": -0.3, "PBEsol": -0.29, "RPBE": -0.15}, "barrier_eV": {"r²SCAN": 1.01, "PBEsol": 1.3, "RPBE": 1.02}, "top_over_the_element_eV": {"r²SCAN": 0.71, "PBEsol": 1.01, "RPBE": 0.86}, "end_over_start_eV": {"r²SCAN": 0.74, "PBEsol": 1.02, "RPBE": 0.85}, "log10_of_the_hop's_rate_per_s": {"100 °C": {"r²SCAN": -0.7, "PBEsol": -4.6, "RPBE": -0.8, "spread": 3.9}, "400 °C": {"r²SCAN": 5.6, "PBEsol": 3.4, "RPBE": 5.5, "spread": 2.2}}, "in_r²SCAN": {"start's_distance_from_the_void_Å": 2.0, "at_the_start": {"neighbours": {"Cu": {"count": 4, "shortest_Å": 2.59, "mean_Å": 2.73}, "Zr": {"count": 6, "shortest_Å": 2.87, "mean_Å": 3.0}}, "charge_e": -0.94, "volume_Å³": 25.3, "moment_μB": 0.0, "cell's_moment_μB": 2.5, "atoms_near": "Cu -0.12 -2.53 0.55; Cu 1.94 -0.79 1.60; Cu -2.46 -1.28 0.42; Zr -2.36 1.30 -0.98; Cu -1.22 2.18 1.47; Zr 1.63 2.15 1.07; Zr -0.72 -2.11 -2.02; Zr 2.37 -1.62 -1.00; Zr 1.76 1.65 -1.86; Zr -0.55 0.10 3.06; Cu -0.26 3.25 -0.75"}, "host_atoms_displaced_over_1_Å_at_the_start": {"Cu": 1}, "rise_in_the_cell's_pressure_on_insertion_GPa": 1.7, "estimated_change_at_a_relaxed_volume_eV": {"solution_energy": -0.13, "barrier": -0.15}, "at_the_top": {"neighbours": {"Cu": {"count": 3, "shortest_Å": 2.67, "mean_Å": 2.81}, "Zr": {"count": 7, "shortest_Å": 2.82, "mean_Å": 3.01}}, "charge_e": -1.23, "volume_Å³": 27.8, "moment_μB": 0.0, "atoms_near": "Cu -1.84 -1.91 -0.31; Zr 0.70 -1.36 -2.37; Cu 0.56 -1.12 2.57; Zr -0.09 2.89 0.14; Cu 2.55 -1.40 0.20; Zr -2.16 0.60 1.89; Zr 1.55 1.29 2.28; Zr 2.71 1.12 -0.92; Zr -0.15 1.72 -2.62; Zr 0.59 -3.07 0.43; Cu -1.43 -2.11 2.04"}, "moving_most_across_the_top": "Cu, 5.5 Å from the guest", "at_the_end": {"neighbours": {"Cu": {"count": 3, "shortest_Å": 2.68, "mean_Å": 2.85}, "Zr": {"count": 7, "shortest_Å": 2.82, "mean_Å": 2.99}}, "charge_e": null, "moment_μB": 0.0, "cell's_moment_μB": 0.7}, "jump_Å": 1.85, "neighbours_left_behind": 4, "other_atoms_that_moved_over_1_Å": ["Cu 3.9", "Cu 2.4", "Cu 1.0"], "band": [[0.0, 0.0], [0.0, 0.03], [0.1, 0.03], [0.7, 0.67], [1.2, 0.75], [1.5, 0.73], [1.6, 0.8], [1.8, 1.01], [1.9], [1.9], [1.9, 0.85]], "band's_warnings": ["neb_end_point"], "other_bands'_tops_eV": ["1.25", "1.27 (unfinished)", "2.05 (unfinished)", "2.28 (unfinished)"], "proposed_paths_that_gave_no_band": 1, "moved_with_spin": false, "rise_in_the_cell's_pressure_from_start_to_top_GPa": 0.81}, "notes_on_the_results": {"doubts": ["The motion across the top is chiefly that of other atoms, so the barrier of the hopping atom's own step may differ."]}}, {"cell": 3, "solution_energy_eV": {"PBEsol": -0.97, "RPBE": -0.85}, "barrier_eV": {"r²SCAN": 0.97, "PBEsol": 0.79, "RPBE": 0.83}, "top_over_the_element_eV": {"r²SCAN": -0.17, "PBEsol": -0.17, "RPBE": -0.02}, "end_over_start_eV": {"r²SCAN": 0.68, "PBEsol": 0.59, "RPBE": 0.56}, "log10_of_the_hop's_rate_per_s": {"100 °C": {"r²SCAN": -0.2, "PBEsol": 2.2, "RPBE": 1.7, "spread": 2.4}, "400 °C": {"r²SCAN": 5.9, "PBEsol": 7.2, "RPBE": 7.0, "spread": 1.3}}, "in_r²SCAN": {"start's_distance_from_the_void_Å": 1.2, "at_the_start": {"neighbours": {"Cu": {"count": 2, "shortest_Å": 2.73, "mean_Å": 2.74}, "Zr": {"count": 8, "shortest_Å": 2.86, "mean_Å": 3.06}}, "charge_e": null, "moment_μB": 0.0, "cell's_moment_μB": 0.4, "atoms_near": "Cu -0.90 2.08 -1.53; Cu -0.92 1.18 2.31; Zr 0.32 0.02 -2.84; Zr 1.99 0.41 2.02; Zr 1.20 -2.71 0.12; Zr -2.89 0.70 -0.09; Zr -1.43 -1.63 2.05; Zr 1.69 2.49 -0.70; Cu -0.86 2.98 0.72; Zr -1.96 -2.37 -1.03; Zr 3.38 -0.26 -0.87; Cu 0.37 -2.56 -2.47"}, "host_atoms_displaced_over_1_Å_at_the_start": {"Cu": 2, "Zr": 3}, "rise_in_the_cell's_pressure_on_insertion_GPa": 1.82, "estimated_change_at_a_relaxed_volume_eV": {"solution_energy": -0.15, "barrier": 0.02}, "at_the_top": {"neighbours": {"Cu": {"count": 3, "shortest_Å": 2.65, "mean_Å": 2.77}, "Zr": {"count": 7, "shortest_Å": 2.8, "mean_Å": 2.99}}, "charge_e": -1.33, "volume_Å³": 27.1, "moment_μB": 0.0, "cell's_moment_μB": 0.7, "atoms_near": "Cu -1.24 1.35 -1.91; Cu 0.26 2.72 -0.59; Zr -2.01 1.63 1.07; Zr -0.90 -2.54 -0.85; Cu 1.58 -1.57 -1.79; Zr 2.05 -1.81 0.86; Zr 1.85 1.04 -1.96; Zr 1.82 1.36 1.91; Zr -0.44 -0.99 2.79; Zr -3.22 -0.42 -1.51"}, "moving_most_across_the_top": "Cu, 5.2 Å from the guest", "at_the_end": {"neighbours": {"Cu": {"count": 2, "shortest_Å": 2.82, "mean_Å": 2.93}, "Zr": {"count": 7, "shortest_Å": 2.82, "mean_Å": 3.0}}, "charge_e": -1.32, "volume_Å³": 29.2, "moment_μB": 0.0, "cell's_moment_μB": 0.1}, "jump_Å": 2.4, "neighbours_left_behind": 5, "other_atoms_that_moved_over_1_Å": ["Zr 2.3", "Cu 2.2", "Cu 1.7", "Zr 1.5", "Cu 1.4", "Zr 1.1", "Cu 1.1", "Zr 1.1", "Cu 1.0", "Cu 1.0"], "band": [[0.0, 0.0], [0.1, 0.2], [0.2, 0.26], [0.5, 0.53], [0.8, 0.68], [1.1, 0.69], [1.5, 0.9], [1.9, 0.82], [2.1, 0.69], [2.2, 0.68], [2.4, 0.61]], "other_bands'_tops_eV": ["2.01 (unfinished)", "2.34 (unfinished)", "2.88 (unfinished)"], "moved_with_spin": false, "rise_in_the_cell's_pressure_from_start_to_top_GPa": -0.15}}], "run_times": ["a search for paths on the learned potential PET-MAD-S 1.6 (101 atoms): 2,902 s on 16 vCPUs (Intel Xeon).", "r²SCAN relaxations and elastic bands in our DFT code, for a guest in a void, 12 runs (101 atoms): 49 to 157 s each on one H100.", "searches for saddles and their ends with a learned potential, and not DFT, 6 runs (101 atoms): 41 to 117 s each on one shared H100.", "searches for lower electronic states, and single points in r²SCAN, PBEsol and RPBE, in our DFT code, 7 runs (100 to 101 atoms): 48 to 340 s each on one H100.", "r²SCAN relaxation of an element's crystal in our DFT code (2 atoms): 18 s on 8 vCPUs (AMD EPYC).", "PBEsol relaxation of an element's crystal in our DFT code (2 atoms): 12 s on 8 vCPUs (AMD EPYC).", "RPBE relaxation of an element's crystal in our DFT code (2 atoms): 16 s on 8 vCPUs (AMD EPYC).", "searches for lower electronic states, and single points in r²SCAN, PBEsol and RPBE, in our DFT code, 2 runs (100 atoms): 63 to 140 s each on one H200."]}